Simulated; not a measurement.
{"formula": "CsNa3Li12Ge4O16", "space_group": "I4/m", "property": "large polarons", "method": {"name": "r²SCAN, by Fröhlich's model and Feynman's solution of it, from the band masses, the Born charges and the vibrations at Γ", "program": "dft", "known_error": "In our tests on six simple semiconductors and halides, the electrons' coupling lay within 20% of the value that follows from measurements in five (listed by Devreese, arXiv:cond-mat/0004497) and was half of it in CuCl (whose measured phonon we took from memory), and holes, edges of d or f bands and compounds of Pb, Bi or Po weren't tested."}, "notes": ["Masses are in electron masses, at the polar phonons' energy from each band edge, and α is the Fröhlich coupling. The model leaves out short-range forces, which can trap a carrier whatever its α.", "Here k is in the reciprocal vectors of the cell that is given.", "The remaining notes are on the crystal's structure and ground state.", "The gap in r²SCAN is typically 20 to 30% too narrow, by our tests."], "caution": "Some of these results are doubtful; see the notes after them.", "values": {"electron_frohlich_coupling": 3.27, "electron_polaron_binding_meV": 173, "electron_polaron_mass_m_e": 1.0, "hole_frohlich_coupling": 8.29, "hole_polaron_binding_meV": null, "hole_polaron_mass_m_e": null, "mean_longitudinal_polar_phonon_meV": 51}, "structure": {"cell": {"a": 11.141, "c": 6.472}, "sites": [["Cs", "2a", 0, 0, 0], ["Na", "2b", 0, 0, 0.5], ["Na", "4d", 0, 0.5, 0.25], ["Li", "8h", 0.0787, 0.284, 0], ["Li", "16i", 0.1013, 0.7662, 0.2547], ["Ge", "8h", 0.2184, 0.5812, 0], ["O", "8h", 0.096, 0.6798, 0], ["O", "8h", 0.1617, 0.4321, 0], ["O", "16i", 0.0894, 0.1938, 0.2748]], "relaxed_in": "r²SCAN", "starting_structure": "a calculated one from the Materials Project"}, "ground_state": {"method": "r²SCAN", "program": "dft", "energy_above_hull_meV_per_atom": 1, "magnetic_order": "none"}, "notes_on_the_results": {"notes": ["ε∞ is 2.79 and ε₀ is 10.4, and 1/ε∞ − 1/ε₀, as a mean over directions, is 0.262. The longitudinal polar modes that screen most lie between 14 and 103 meV. One mean stands for them only roughly.", "Electrons, at Γ: the conductivity mass is 0.50, and α uses ⟨√m⟩² = 0.50. Summed over the polar modes, α is 3.27, and with a mean phonon of 51 meV the length √(ħ/2mω) is 12.3 Å. The polaron is bound by 173 meV, and its mass is 1.0.", "Holes, at a point near k = (0, 0, 0.33): the conductivity mass is 3.2, and α uses ⟨√m⟩² = 3.2. Summed over the polar modes, α is 8.29, and with a mean phonon of 51 meV the length √(ħ/2mω) is 4.8 Å. The polaron is bound by 515 meV, and its mass is 130. The polaron's binding and mass count as no value, since so strongly coupled a carrier may well trap itself and hop, which a large polaron's model doesn't describe."]}, "run_times": {"this_property": ["r²SCAN DFPT Γ-point phonons, permittivity and Born charges with their ground state (36 atoms, 24 k-points, further k-points of its own for the field's response): 67 s on 16 vCPUs (Intel Xeon).", "r²SCAN single point with band energies, 2 runs (36 atoms, 24 k-points): 11 s (bands at 99 k-points) and 21 s (bands at 49 k-points) on 16 vCPUs.", "Together these used 26 vCPU-minutes."]}}